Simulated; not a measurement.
{"formula": "Bi2PdO4", "space_group": "P4/ncc", "property": "lattice thermal conductivity", "of": {"temperature_K": 300}, "method": {"name": "the phonons' Boltzmann equation with three-phonon, four-phonon and isotope scattering, and wave-like tunnelling between branches, on forces from r²SCAN", "program": "The DFT code, phono3py 4.13 and FourPhonon 1.3, with our own scripts for the force constants", "known_error": "In our test of r²SCAN near 300 K on 44 crystals that are bonded in three dimensions, it lay typically 13% above single crystals' measured values and 50% above polycrystals', and one in ten was off by a factor of 2."}, "notes": ["The conductivity is a mean over directions, for the perfect lattice as it is at 0 K, whether or not that survives to this temperature.", "The force constants were fitted to the forces in 50 randomly displaced supercells, without the long-range forces of Born charges, for which the crystal's gap in r²SCAN is too narrow.", "The strongest bonds set the cubic forces' share, which says little of a loosely held atom.", "The carriers' medians are weighted by the heat that each mode carries, and that of the free path needn't be the product of the other two. These medians follow whichever modes still carry the heat, so more scattering can raise them.", "Branches are counted from the lowest at each wavevector.", "The phonons' mesh has 225 wavevectors, and a listed mode's share of the heat is that of all its equivalent wavevectors together. The modes nearest Γ also stand for the longer waves that the mesh misses, so their shares, and those of the lowest frequencies, depend on the mesh.", "Tunnelling between branches is in the conductivity, and is left out of the shares of the heat and of the medians.", "Wavevectors q are in the reciprocal axes of the conventional cell.", "The vibrations are calculated without spin–orbit coupling, which can shift them with such heavy atoms."], "caution": "The crystal's structure or ground state is in some doubt; see the notes after the results.", "structure": {"origin_choice": 2, "cell": {"a": 8.654, "c": 5.948}, "sites": [["Bi", "8f", 0.0787, 0.9213, 0.25], ["Pd", "4c", 0.25, 0.25, 0.0811], ["O", "16g", 0.0432, 0.1406, 0.0879]], "relaxed_in": "r²SCAN", "starting_structure": "a measured one from the Crystallography Open Database"}, "values": {"conductivity_W_per_m_K": 5.1, "conductivity_by_axis_W_per_m_K": {"a": 4.9, "b": 4.9, "c": 5.7}, "isotopically_pure_conductivity_W_per_m_K": 5.1, "conductivity_in_100_nm_grains_W_per_m_K": 3.2, "conductivity_by_axis_within_one_100_nm_grain_W_per_m_K": {"a": 3.0, "b": 3.0, "c": 3.7}, "frequency_below_which_heat_is_carried_in_100_nm_grains_cm-1": {"50%": 44, "90%": 164}, "percent_of_heat_by_the_lowest_three_branches_in_100_nm_grains": 50, "lattice_thermal_diffusivity_mm2_per_s": 2.4, "isochoric_heat_capacity_MJ_per_m3_K": 2.16, "heat_carriers": {"median_free_path_nm": 58, "median_speed_km_per_s": 1.6, "median_lifetime_ps": 30, "percent_of_heat_capacity_that_carries_half_the_heat": 1.2}, "frequency_below_which_heat_is_carried_cm-1": {"50%": 35, "90%": 116}, "percent_of_heat_by_frequency_cm-1": {"0 to 25": 29, "25 to 50": 43, "50 to 75": 11, "75 to 100": 6, "100 to 125": 2, "125 to 150": 2, "150 to 175": 1, "175 to 200": 0, "200 to 225": 0, "over 225": 5}, "percent_of_heat_by_branch": {"1": 22, "2": 26, "3": 17, "4": 5, "5": 3, "6": 1, "7 to 84": 25}, "modes_that_carry_the_most_heat": [{"branch": 2, "at": "q = (1/5, 0, 1/9)", "equivalent_wavevectors": 8, "frequency_cm-1": 22, "speed_km_per_s": 2.3, "lifetime_ps": 86, "percent_of_heat": 4.9}, {"branch": 3, "at": "q = (1/5, 0, 1/9)", "equivalent_wavevectors": 8, "frequency_cm-1": 28, "speed_km_per_s": 2.7, "lifetime_ps": 57, "percent_of_heat": 4.4}, {"branch": 2, "at": "q = (1/5, 0, 0)", "equivalent_wavevectors": 4, "frequency_cm-1": 20, "speed_km_per_s": 2.4, "lifetime_ps": 100, "percent_of_heat": 4.2}, {"branch": 1, "at": "q = (1/5, 0, 0)", "equivalent_wavevectors": 4, "frequency_cm-1": 12, "speed_km_per_s": 1.5, "lifetime_ps": 190, "percent_of_heat": 3.0}, {"branch": 3, "at": "q = (1/5, 0, 0)", "equivalent_wavevectors": 4, "frequency_cm-1": 22, "speed_km_per_s": 2.8, "lifetime_ps": 49, "percent_of_heat": 2.6}, {"branch": 2, "at": "q = (1/5, 0, 2/9)", "equivalent_wavevectors": 8, "frequency_cm-1": 28, "speed_km_per_s": 2.0, "lifetime_ps": 66, "percent_of_heat": 2.3}, {"branch": 3, "at": "q = (0, 0, 1/9)", "equivalent_wavevectors": 2, "frequency_cm-1": 21, "speed_km_per_s": 3.2, "lifetime_ps": 89, "percent_of_heat": 2.3}, {"branch": 2, "at": "q = (2/5, 1/5, 0)", "equivalent_wavevectors": 8, "frequency_cm-1": 28, "speed_km_per_s": 2.7, "lifetime_ps": 32, "percent_of_heat": 2.0}], "heat_capacity_weighted_anharmonic_linewidth_percent_of_frequency": 2.2, "cubic_forces_at_classical_thermal_displacements_percent_of_harmonic": 17, "four_phonon_percent_of_heat_carrying_phonons_scattering": 6, "tunnelling_percent_of_conductivity": 5}, "ground_state": {"method": "r²SCAN", "program": "dft", "energy_above_hull_meV_per_atom": 0, "magnetic_order": "none"}, "notes_on_the_results": {"notes": ["The conductivity would be 6% higher without four-phonon scattering, and 1% lower in the relaxation-time approximation.", "Our own correction for the longest sound waves, which phono3py's mesh samples poorly, gives 12% of the conductivity.", "The grains' walls are taken to scatter every phonon. The conductivity in grains includes 0.28 W/(m K) of tunnelling, which was calculated again with the walls' scattering added to the modes' widths. The values by axis within one grain include tunnelling.", "Tunnelling isn't calculated again for the mean values without four-phonon scattering and with one isotope of each element, but is held at 0.28 W/(m K).", "By the fitted force constants, the lowest optical mode at Γ is 40 cm⁻¹, moving the atoms mostly along c, with 90% of its kinetic energy on Bi and 10% on O; and the lowest mode of the waves that double the cell, at X, is 28 cm⁻¹, moving the atoms mostly along c, with 80% of its kinetic energy on Bi and 10% on O. Under 40 cm⁻¹ the fit can be off by tens of cm⁻¹, and can hide a weak instability. A mode can be low because its atoms are heavy, so these shares needn't show which atom is held most loosely.", "A separate calculation of its harmonic spectrum, by frozen waves, found no imaginary mode at its own wavevectors.", "The remaining notes are on the crystal's structure and ground state.", "The ground state's band edges weren't searched for again with spin–orbit coupling, so its gap with that may be too wide.", "In r²SCAN, a gap as narrow as this crystal's is often half the real one, or less."]}, "run_times": {"this_property": ["Drawing of randomly displaced supercells: 3 s on 4 vCPUs (AMD EPYC).", "r²SCAN single point, 54 runs: from 42 s (112 atoms, 12 k-points) to 4.3 min (140 atoms, 32 k-points) on 16 vCPUs, summing to 86 min.", "phono3py and FourPhonon, phonon Boltzmann transport with three-phonon scattering and randomly sampled four-phonon processes, after a fit of force constants to given forces (28 atoms, 225 three-phonon q-points): 3.4 min on 16 vCPUs (AMD EPYC).", "Together these used 24 vCPU-hours."]}}